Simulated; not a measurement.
{"material": "amorphous Ti₁O₁.₇₁N₀.₁₉ on InGaP₂", "family": "amorphous insulators on silicon, germanium and other cubic channels", "design": {"channel": "InGaP2", "host": "Ti", "guest": "Ti", "share": 0.5, "nitrogen": 0.1}, "what": "one periodic stack of amorphous Ti₁O₁.₇₁N₀.₁₉ and InGaP₂(001), with two interfaces", "formula": "Ga24In24Ti46N10O89P40", "method": "A stack is periodic, with two abrupt interfaces on InGaP₂(001), and has no native oxide, interlayer, hydrogen or fixed charge. Both of the channel's faces end in Ga and In. The insulator has just enough extra anions to take the electrons of the faces' cut bonds. The channel is an unstrained, ordered cell of eight atoms, and not a random alloy. The insulator was melted and quenched between the faces by the learned potential PET-MAD, with every mass set to 25 u, under restraints that keep the channel whole, its back bonds free of anions, the anions apart and the film unpolarised. Then r²SCAN relaxed it for up to about eight steps at one k-point, with the channel's inner planes held, and lined up the two sides by the potentials at their atoms. The insulator's edges are medians over 6 cells of the glass alone, which PET-MAD quenched and r²SCAN relaxed. They are from PBE0 with 1/ε∞ of exact exchange, in one snapshot of PET-MAD's zero-point and 300 K vibrations. The channel's edges are HSE06's at r²SCAN's lattice, with the valence edge raised as spin–orbit coupling raises r²SCAN's. The code is our DFT code, but for the channel's lattice and spin–orbit shift and the glass's ε∞, which are VASP's.", "check_against_measurements": {"summary": "This method failed its check, against internal photoemission from one group on 12 channels and photoemission from seven groups on silicon. Between channels, a change in the insulator's conduction edge over the channel's valence edge was 0.68 eV off (root mean square), where 0.5 was allowed and predicting no change gives 0.70. A change of insulator was 0.69 eV off for electrons, against 0.64, and 0.87 for holes, against 0.92. Without silica, both were about twice as far off as predicting no change. Against internal photoemission, the conduction edges of insulators other than silica lay 0.5 eV too low on silicon, on average, and 0.5 eV too high on germanium. Barriers for holes were 0.7 eV too high on average, and Al₂O₃'s and HfO₂'s on silicon 0.9 to 2.3 eV too high. Nine of the alloy channels weren't compared, SiGe among them. The channel's gap, which the barrier for electrons subtracts, is unchecked, as are the density, the permittivity and the bonds.", "properties": {}}, "caveats": ["The potential feels no long-range field, and it sets where the ions near the interface end up, and so the interface's dipole. Melting eight pairs again in r²SCAN moved their mean barriers by up to 0.7 eV, and the standard errors leave that out.", "A stack has a gap if r²SCAN gives it over 0.3 eV at its one k-point. The others are averaged in, and the mean is unsound if they are the majority.", "By our own rule, a cell is partly crystallised if its cations' strongest Bragg peak is over half a perfect crystal's. Glassy ones have 0.15 to 0.4 of it, and some lie between.", "The hybrid's gaps of these glasses can miss those of real films by about 2 eV either way. Silica's is 9.9 eV against a measured 8.9 (Afanas'ev and Stesmans, 2000)."], "this_stack": {"electron_barrier_ev": 0.506, "hole_barrier_ev": 1.661, "r2scan_gap_at_one_k_point_ev": 1.524}, "mean_of_all_stacks": {"electron_barrier_ev": 0.315, "hole_barrier_ev": 1.855, "percent_with_a_gap": 100.0}, "partly_crystallised": false, "strongest_bragg_peak_of_the_cations": 0.212, "mean_atom_of_the_channel_faces": {"bonds_to_insulator_anions": 2.25, "bonds_to_insulator_cations": 0.188, "bonds_along_the_face": 0.0, "share_with_under_four_bonds": 0.0}, "largest_force_left_ev_angstrom": 0.093, "quench_ps": 14.7, "structure_from_learned_potential": {"lattice_angstrom": [[11.355, 0.0, 0.0], [0.0, 11.355, 0.0], [0.0, 0.0, 31.79]], "sites_fractional": [["Ga", 0.9695, 0.9595, 0.4479], ["In", 0.2787, 0.2833, 0.459], ["Ga", 0.9962, 0.4759, 0.4299], ["In", 0.2767, 0.771, 0.4494], ["Ga", 0.5046, 0.0085, 0.4426], ["In", 0.7497, 0.2452, 0.4549], ["Ga", 0.4945, 0.4958, 0.4451], ["In", 0.7355, 0.7129, 0.4451], ["P", 0.1287, 0.3525, 0.4001], ["P", 0.3811, 0.1363, 0.405], ["P", 0.1126, 0.8645, 0.4047], ["P", 0.3851, 0.6297, 0.4019], ["P", 0.6162, 0.3652, 0.4046], ["P", 0.8805, 0.1167, 0.4071], ["P", 0.6138, 0.8648, 0.4036], ["P", 0.8845, 0.6214, 0.3963], ["Ga", 0.9976, 0.2392, 0.3583], ["In", 0.2474, 0.0024, 0.3604], ["Ga", 0.0017, 0.7501, 0.3559], ["In", 0.2495, 0.5, 0.3579], ["Ga", 0.4991, 0.2493, 0.3583], ["In", 0.7473, 0.9973, 0.359], ["Ga", 0.4985, 0.7495, 0.3566], ["In", 0.7425, 0.4908, 0.3568], ["P", 0.1144, 0.125, 0.3125], ["P", 0.3856, 0.375, 0.3125], ["P", 0.1144, 0.625, 0.3125], ["P", 0.3856, 0.875, 0.3125], ["P", 0.6144, 0.125, 0.3125], ["P", 0.8856, 0.375, 0.3125], ["P", 0.6144, 0.625, 0.3125], ["P", 0.8856, 0.875, 0.3125], ["Ga", 0.0, 0.0, 0.2679], ["In", 0.25, 0.25, 0.2679], ["Ga", 0.0, 0.5, 0.2679], ["In", 0.25, 0.75, 0.2679], ["Ga", 0.5, 0.0, 0.2679], ["In", 0.75, 0.25, 0.2679], ["Ga", 0.5, 0.5, 0.2679], ["In", 0.75, 0.75, 0.2679], ["P", 0.1144, 0.375, 0.2232], ["P", 0.3856, 0.125, 0.2232], ["P", 0.1144, 0.875, 0.2232], ["P", 0.3856, 0.625, 0.2232], ["P", 0.6144, 0.375, 0.2232], ["P", 0.8856, 0.125, 0.2232], ["P", 0.6144, 0.875, 0.2232], ["P", 0.8856, 0.625, 0.2232], ["Ga", 0.0, 0.25, 0.1786], ["In", 0.25, 0.0, 0.1786], ["Ga", 0.0, 0.75, 0.1786], ["In", 0.25, 0.5, 0.1786], ["Ga", 0.5, 0.25, 0.1786], ["In", 0.75, 0.0, 0.1786], ["Ga", 0.5, 0.75, 0.1786], ["In", 0.75, 0.5, 0.1786], ["P", 0.1144, 0.125, 0.1339], ["P", 0.3856, 0.375, 0.1339], ["P", 0.1144, 0.625, 0.1339], ["P", 0.3856, 0.875, 0.1339], ["P", 0.6144, 0.125, 0.1339], ["P", 0.8856, 0.375, 0.1339], ["P", 0.6144, 0.625, 0.1339], ["P", 0.8856, 0.875, 0.1339], ["Ga", 0.996, 0.0055, 0.0918], ["In", 0.25, 0.2556, 0.0865], ["Ga", 0.995, 0.5039, 0.0883], ["In", 0.2386, 0.7639, 0.0904], ["Ga", 0.5004, 0.9983, 0.0889], ["In", 0.7497, 0.2524, 0.0898], ["Ga", 0.4933, 0.5075, 0.0887], ["In", 0.7491, 0.7489, 0.0877], ["P", 0.1126, 0.392, 0.0411], ["P", 0.3899, 0.1228, 0.0434], ["P", 0.1032, 0.8903, 0.0447], ["P", 0.3707, 0.6418, 0.046], ["P", 0.6196, 0.3862, 0.048], ["P", 0.8928, 0.1294, 0.0473], ["P", 0.6202, 0.8799, 0.0422], ["P", 0.8767, 0.6216, 0.0389], ["Ga", 0.0017, 0.2541, 0.0003], ["In", 0.2373, 0.0137, 0.9983], ["Ga", 0.9747, 0.7745, 0.0011], ["In", 0.2014, 0.5657, 0.0003], ["Ga", 0.5247, 0.2465, 0.005], ["In", 0.7537, 0.0201, 0.9998], ["Ga", 0.5075, 0.7425, 0.0006], ["In", 0.7667, 0.4646, 0.9934], ["Ti", 0.4539, 0.4895, 0.9477], ["O", 0.5124, 0.5475, 0.7997], ["O", 0.4751, 0.9938, 0.8781], ["O", 0.2662, 0.3318, 0.9052], ["O", 0.438, 0.8534, 0.5612], ["Ti", 0.6303, 0.0155, 0.8528], ["O", 0.8081, 0.2784, 0.6175], ["O", 0.8711, 0.4048, 0.4633], ["N", 0.2796, 0.2844, 0.8047], ["O", 0.0716, 0.304, 0.6328], ["O", 0.51, 0.5299, 0.8966], ["Ti", 0.8482, 0.5567, 0.7149], ["Ti", 0.4561, 0.3375, 0.6991], ["O", 0.183, 0.7809, 0.5945], ["O", 0.944, 0.0352, 0.8696], ["O", 0.0599, 0.5262, 0.4818], ["O", 0.7685, 0.5638, 0.7656], ["O", 0.3221, 0.5226, 0.8501], ["Ti", 0.9361, 0.1778, 0.6252], ["O", 0.5998, 0.5995, 0.4734], ["Ti", 0.6974, 0.5327, 0.8898], ["O", 0.6504, 0.4186, 0.8455], ["O", 0.004, 0.2674, 0.8199], ["O", 0.3965, 0.5064, 0.694], ["O", 0.4593, 0.9302, 0.7212], ["O", 0.7666, 0.2023, 0.5193], ["O", 0.6823, 0.9261, 0.7116], ["Ti", 0.6238, 0.7733, 0.9019], ["O", 0.2479, 0.743, 0.5114], ["O", 0.6512, 0.4043, 0.5231], ["Ti", 0.8034, 0.6198, 0.6187], ["Ti", 0.8795, 0.7811, 0.5294], ["O", 0.5465, 0.6465, 0.5599], ["O", 0.461, 0.0776, 0.5352], ["Ti", 0.981, 0.8038, 0.6818], ["N", 0.5713, 0.9166, 0.8086], ["O", 0.6062, 0.8278, 0.6308], ["O", 0.2721, 0.8497, 0.957], ["O", 0.5359, 0.59, 0.9818], ["O", 0.0922, 0.6974, 0.9702], ["O", 0.9457, 0.5536, 0.6211], ["Ti", 0.9228, 0.1236, 0.8175], ["O", 0.8771, 0.8733, 0.9696], ["O", 0.1108, 0.4597, 0.8395], ["O", 0.8529, 0.5148, 0.8701], ["Ti", 0.2358, 0.4595, 0.7076], ["Ti", 0.0801, 0.4667, 0.6194], ["N", 0.7282, 0.1839, 0.6973], ["Ti", 0.5093, 0.9309, 0.6646], ["O", 0.1608, 0.1497, 0.7328], ["O", 0.2247, 0.9945, 0.5602], ["O", 0.2176, 0.0857, 0.6411], ["O", 0.8344, 0.0874, 0.9413], ["Ti", 0.4066, 0.1734, 0.7914], ["O", 0.7562, 0.0973, 0.826], ["Ti", 0.3898, 0.9101, 0.9198], ["O", 0.0496, 0.4211, 0.9128], ["O", 0.7106, 0.6632, 0.9283], ["Ti", 0.9597, 0.3975, 0.8663], ["O", 0.7493, 0.5893, 0.6708], ["O", 0.3904, 0.7449, 0.8085], ["Ti", 0.163, 0.201, 0.6715], ["N", 0.8144, 0.0413, 0.6369], ["Ti", 0.8693, 0.9487, 0.9142], ["O", 0.5153, 0.842, 0.9521], ["Ti", 0.106, 0.9862, 0.8586], ["O", 0.6176, 0.088, 0.4747], ["O", 0.5437, 0.7102, 0.7349], ["Ti", 0.0279, 0.0386, 0.7408], ["O", 0.1223, 0.8708, 0.6667], ["O", 0.6547, 0.1769, 0.9798], ["O", 0.9659, 0.6653, 0.7117], ["O", 0.3667, 0.8943, 0.6429], ["O", 1.0, 0.1351, 0.6778], ["Ti", 0.6609, 0.4611, 0.7852], ["O", 0.0043, 0.1335, 0.5775], ["Ti", 0.1628, 0.6793, 0.5533], ["Ti", 0.804, 0.0304, 0.6983], ["O", 0.4545, 0.2195, 0.7395], ["O", 0.1947, 0.2093, 0.5099], ["O", 0.5385, 0.1865, 0.8238], ["Ti", 0.1563, 0.779, 0.9193], ["O", 0.2481, 0.891, 0.8765], ["O", 0.8738, 0.3178, 0.9732], ["Ti", 0.6245, 0.0961, 0.5353], ["O", 0.7545, 0.7453, 0.5713], ["O", 0.8887, 0.4027, 0.7128], ["Ti", 0.7977, 0.9078, 0.6032], ["N", 0.285, 0.3145, 0.6881], ["Ti", 0.5749, 0.8646, 0.7497], ["O", 0.6323, 0.2066, 0.5793], ["Ti", 0.1357, 0.2476, 0.7796], ["Ti", 0.9244, 0.4959, 0.508], ["Ti", 0.4564, 0.6319, 0.846], ["O", 0.8394, 0.2806, 0.8771], ["N", 0.0623, 0.0297, 0.8018], ["O", 0.8674, 0.789, 0.6389], ["N", 0.7203, 0.9079, 0.8901], ["Ti", 0.58, 0.7971, 0.5756], ["O", 0.3839, 0.9222, 0.4722], ["O", 0.0022, 0.6888, 0.54], ["Ti", 0.6861, 0.2588, 0.8381], ["O", 0.0459, 0.016, 0.4936], ["Ti", 0.6582, 0.1952, 0.6417], ["O", 0.4495, 0.3412, 0.9676], ["O", 0.1332, 0.3924, 0.7553], ["O", 0.6974, 0.4135, 0.9338], ["O", 0.0311, 0.8695, 0.9028], ["Ti", 0.7496, 0.2377, 0.9303], ["N", 0.8994, 0.1312, 0.7546], ["O", 0.45, 0.7744, 0.883], ["O", 0.2939, 0.5336, 0.9448], ["O", 0.8661, 0.8448, 0.475], ["O", 0.5521, 0.0696, 0.6465], ["O", 0.1482, 0.5232, 0.6666], ["O", 0.5617, 0.441, 0.7364], ["Ti", 0.2206, 0.9195, 0.6249], ["O", 0.8053, 0.6228, 0.506], ["O", 0.5505, 0.3083, 0.6556], ["O", 0.6666, 0.9522, 0.56], ["N", 0.7326, 0.3111, 0.7832], ["Ti", 0.8175, 0.2684, 0.7345], ["O", 0.3482, 0.0243, 0.8015], ["O", 0.1648, 0.5265, 0.5765], ["O", 0.9097, 0.3879, 0.5491], ["N", 0.9327, 0.9206, 0.7176], ["Ti", 0.3619, 0.957, 0.5301], ["Ti", 0.2451, 0.4512, 0.8054], ["O", 0.1603, 0.1205, 0.8806], ["O", 0.2985, 0.544, 0.7607], ["Ti", 0.4615, 0.5767, 0.7429], ["Ti", 0.7563, 0.3243, 0.5595], ["O", 0.6299, 0.6678, 0.8556], ["Ti", 0.6556, 0.5611, 0.5307], ["O", 0.1615, 0.6476, 0.8913], ["O", 0.9087, 0.9093, 0.5629], ["Ti", 0.1113, 0.0971, 0.5348], ["O", 0.7346, 0.5122, 0.5838], ["O", 0.6482, 0.1749, 0.8933], ["O", 0.1294, 0.175, 0.9719], ["Ti", 0.2312, 0.19, 0.9245], ["Ti", 0.4134, 0.895, 0.8291], ["O", 0.3342, 0.0676, 0.9412], ["Ti", 0.1941, 0.4835, 0.8942], ["O", 0.3881, 0.4151, 0.4754]]}, "structure_after_r2scan": {"lattice_angstrom": [[11.355, 0.0, 0.0], [0.0, 11.355, 0.0], [0.0, 0.0, 31.79]], "sites_fractional": [["Ga", 0.9688, 0.9572, 0.448], ["In", 0.2787, 0.2801, 0.4583], ["Ga", 0.993, 0.4731, 0.4298], ["In", 0.278, 0.772, 0.4497], ["Ga", 0.5047, 0.0063, 0.4422], ["In", 0.7486, 0.2448, 0.4539], ["Ga", 0.4935, 0.4948, 0.4437], ["In", 0.7371, 0.7108, 0.4449], ["P", 0.127, 0.3503, 0.4004], ["P", 0.3823, 0.1354, 0.4045], ["P", 0.1131, 0.8638, 0.4048], ["P", 0.3851, 0.6312, 0.4014], ["P", 0.6155, 0.3638, 0.4039], ["P", 0.8819, 0.1163, 0.4072], ["P", 0.6137, 0.8624, 0.4037], ["P", 0.8861, 0.6216, 0.396], ["Ga", 0.9967, 0.2386, 0.358], ["In", 0.2473, 0.0016, 0.3605], ["Ga", 0.0024, 0.7504, 0.3557], ["In", 0.2484, 0.4992, 0.3584], ["Ga", 0.4989, 0.2489, 0.3577], ["In", 0.7472, 0.9971, 0.3594], ["Ga", 0.4987, 0.7492, 0.3562], ["In", 0.7429, 0.491, 0.3569], ["P", 0.1144, 0.125, 0.3125], ["P", 0.3856, 0.375, 0.3125], ["P", 0.1144, 0.625, 0.3125], ["P", 0.3856, 0.875, 0.3125], ["P", 0.6144, 0.125, 0.3125], ["P", 0.8856, 0.375, 0.3125], ["P", 0.6144, 0.625, 0.3125], ["P", 0.8856, 0.875, 0.3125], ["Ga", 0.0, 0.0, 0.2679], ["In", 0.25, 0.25, 0.2679], ["Ga", 0.0, 0.5, 0.2679], ["In", 0.25, 0.75, 0.2679], ["Ga", 0.5, 0.0, 0.2679], ["In", 0.75, 0.25, 0.2679], ["Ga", 0.5, 0.5, 0.2679], ["In", 0.75, 0.75, 0.2679], ["P", 0.1144, 0.375, 0.2232], ["P", 0.3856, 0.125, 0.2232], ["P", 0.1144, 0.875, 0.2232], ["P", 0.3856, 0.625, 0.2232], ["P", 0.6144, 0.375, 0.2232], ["P", 0.8856, 0.125, 0.2232], ["P", 0.6144, 0.875, 0.2232], ["P", 0.8856, 0.625, 0.2232], ["Ga", 0.0, 0.25, 0.1786], ["In", 0.25, 0.0, 0.1786], ["Ga", 0.0, 0.75, 0.1786], ["In", 0.25, 0.5, 0.1786], ["Ga", 0.5, 0.25, 0.1786], ["In", 0.75, 0.0, 0.1786], ["Ga", 0.5, 0.75, 0.1786], ["In", 0.75, 0.5, 0.1786], ["P", 0.1144, 0.125, 0.1339], ["P", 0.3856, 0.375, 0.1339], ["P", 0.1144, 0.625, 0.1339], ["P", 0.3856, 0.875, 0.1339], ["P", 0.6144, 0.125, 0.1339], ["P", 0.8856, 0.375, 0.1339], ["P", 0.6144, 0.625, 0.1339], ["P", 0.8856, 0.875, 0.1339], ["Ga", 0.9977, 0.0037, 0.0914], ["In", 0.2507, 0.2539, 0.0866], ["Ga", 0.9962, 0.5021, 0.0881], ["In", 0.2406, 0.7616, 0.0902], ["Ga", 0.5008, 0.9975, 0.0889], ["In", 0.7514, 0.2505, 0.0897], ["Ga", 0.4948, 0.5058, 0.0888], ["In", 0.7496, 0.7481, 0.0876], ["P", 0.113, 0.3879, 0.0407], ["P", 0.3905, 0.1218, 0.0428], ["P", 0.1044, 0.8872, 0.044], ["P", 0.373, 0.6388, 0.0456], ["P", 0.6204, 0.3838, 0.0476], ["P", 0.894, 0.1272, 0.0466], ["P", 0.6192, 0.8778, 0.0415], ["P", 0.8763, 0.6176, 0.0389], ["Ga", 0.0029, 0.2502, 0.9989], ["In", 0.2397, 0.0104, 0.9978], ["Ga", 0.9757, 0.7694, 0.0015], ["In", 0.2053, 0.56, 0.0004], ["Ga", 0.5265, 0.2441, 0.0046], ["In", 0.7557, 0.0154, 0.9996], ["Ga", 0.5101, 0.7369, 0.9998], ["In", 0.7654, 0.4618, 0.9925], ["Ti", 0.4578, 0.484, 0.9472], ["O", 0.5161, 0.5426, 0.7991], ["O", 0.4792, 0.9864, 0.8774], ["O", 0.2689, 0.3258, 0.9043], ["O", 0.4417, 0.8602, 0.5578], ["Ti", 0.6318, 0.0111, 0.8522], ["O", 0.8086, 0.2784, 0.618], ["O", 0.8648, 0.4054, 0.462], ["N", 0.2847, 0.2813, 0.8037], ["O", 0.0737, 0.2993, 0.6332], ["O", 0.5145, 0.525, 0.8958], ["Ti", 0.85, 0.5492, 0.714], ["Ti", 0.457, 0.3309, 0.7001], ["O", 0.19, 0.7777, 0.5915], ["O", 0.9488, 0.0323, 0.8712], ["O", 0.0565, 0.5184, 0.4821], ["O", 0.7693, 0.5591, 0.764], ["O", 0.3261, 0.5175, 0.8501], ["Ti", 0.9362, 0.1778, 0.6254], ["O", 0.6003, 0.5964, 0.472], ["Ti", 0.7014, 0.529, 0.8892], ["O", 0.6554, 0.4146, 0.8442], ["O", 0.01, 0.2604, 0.8203], ["O", 0.3981, 0.4996, 0.6941], ["O", 0.4601, 0.9223, 0.7212], ["O", 0.7616, 0.2035, 0.5182], ["O", 0.6816, 0.9211, 0.7095], ["Ti", 0.6264, 0.7688, 0.9021], ["O", 0.2433, 0.7142, 0.5083], ["O", 0.6449, 0.4013, 0.5232], ["Ti", 0.8076, 0.6156, 0.618], ["Ti", 0.8813, 0.7768, 0.5292], ["O", 0.5481, 0.6498, 0.5584], ["O", 0.4641, 0.092, 0.5342], ["Ti", 0.9821, 0.7964, 0.6812], ["N", 0.5746, 0.9143, 0.8075], ["O", 0.6103, 0.8298, 0.6293], ["O", 0.2761, 0.8414, 0.9572], ["O", 0.5407, 0.5836, 0.981], ["O", 0.0935, 0.691, 0.9705], ["O", 0.9488, 0.5471, 0.6206], ["Ti", 0.9242, 0.1187, 0.8197], ["O", 0.879, 0.8679, 0.9693], ["O", 0.1137, 0.454, 0.8396], ["O", 0.8571, 0.5096, 0.8693], ["Ti", 0.2386, 0.4559, 0.7081], ["Ti", 0.0852, 0.4619, 0.6216], ["N", 0.7345, 0.1789, 0.6969], ["Ti", 0.5131, 0.9277, 0.6649], ["O", 0.1595, 0.1427, 0.7337], ["O", 0.2259, 0.9937, 0.5608], ["O", 0.2166, 0.0776, 0.6422], ["O", 0.8355, 0.0816, 0.9412], ["Ti", 0.41, 0.1663, 0.7916], ["O", 0.7597, 0.0922, 0.8258], ["Ti", 0.3886, 0.9023, 0.9187], ["O", 0.0522, 0.4153, 0.9129], ["O", 0.7158, 0.6578, 0.9275], ["Ti", 0.963, 0.3915, 0.8664], ["O", 0.7515, 0.5807, 0.6693], ["O", 0.3971, 0.7406, 0.8069], ["Ti", 0.1626, 0.1944, 0.6721], ["N", 0.8138, 0.0385, 0.6357], ["Ti", 0.8722, 0.9422, 0.9148], ["O", 0.5188, 0.8322, 0.9505], ["Ti", 0.1069, 0.9769, 0.8598], ["O", 0.6195, 0.0838, 0.4736], ["O", 0.5483, 0.7036, 0.7332], ["Ti", 0.0285, 0.0314, 0.7426], ["O", 0.1248, 0.8576, 0.6653], ["O", 0.6566, 0.1739, 0.979], ["O", 0.9665, 0.6586, 0.7112], ["O", 0.371, 0.8884, 0.6417], ["O", 0.9988, 0.1322, 0.6779], ["Ti", 0.6633, 0.4558, 0.7843], ["O", 0.0034, 0.1333, 0.5774], ["Ti", 0.163, 0.6687, 0.553], ["Ti", 0.8071, 0.0239, 0.6965], ["O", 0.4579, 0.2109, 0.7393], ["O", 0.1987, 0.1981, 0.5088], ["O", 0.5417, 0.1797, 0.8239], ["Ti", 0.1573, 0.7699, 0.921], ["O", 0.2526, 0.8844, 0.8768], ["O", 0.8748, 0.314, 0.9717], ["Ti", 0.6292, 0.0968, 0.5342], ["O", 0.7565, 0.7447, 0.5706], ["O", 0.8932, 0.3963, 0.7112], ["Ti", 0.8005, 0.9041, 0.6024], ["N", 0.2842, 0.3092, 0.6888], ["Ti", 0.5779, 0.8584, 0.7489], ["O", 0.637, 0.2033, 0.58], ["Ti", 0.1379, 0.2456, 0.7792], ["Ti", 0.9204, 0.4925, 0.5079], ["Ti", 0.4611, 0.6265, 0.8462], ["O", 0.8431, 0.2739, 0.8757], ["N", 0.0599, 0.016, 0.8028], ["O", 0.87, 0.783, 0.6379], ["N", 0.7232, 0.9015, 0.8897], ["Ti", 0.5816, 0.8002, 0.5742], ["O", 0.3798, 0.9262, 0.4732], ["O", 0.0005, 0.6799, 0.5407], ["Ti", 0.6892, 0.2548, 0.8383], ["O", 0.0448, 0.0102, 0.4944], ["Ti", 0.6584, 0.1927, 0.6419], ["O", 0.4526, 0.3349, 0.9656], ["O", 0.1343, 0.3908, 0.7559], ["O", 0.6999, 0.4078, 0.9326], ["O", 0.0348, 0.8633, 0.9032], ["Ti", 0.7511, 0.2325, 0.9313], ["N", 0.9048, 0.1274, 0.756], ["O", 0.4519, 0.768, 0.8815], ["O", 0.2976, 0.5272, 0.9447], ["O", 0.8669, 0.8409, 0.4747], ["O", 0.5509, 0.0681, 0.647], ["O", 0.1506, 0.5248, 0.6681], ["O", 0.5622, 0.4346, 0.7363], ["Ti", 0.2238, 0.912, 0.6243], ["O", 0.8026, 0.6209, 0.5049], ["O", 0.552, 0.3053, 0.656], ["O", 0.671, 0.9504, 0.5579], ["N", 0.733, 0.3043, 0.7822], ["Ti", 0.8231, 0.2628, 0.7347], ["O", 0.3481, 0.0192, 0.8017], ["O", 0.1659, 0.5178, 0.5775], ["O", 0.9066, 0.3781, 0.547], ["N", 0.9337, 0.9163, 0.7159], ["Ti", 0.3657, 0.972, 0.5302], ["Ti", 0.248, 0.4475, 0.8056], ["O", 0.1645, 0.1136, 0.8794], ["O", 0.3012, 0.54, 0.7606], ["Ti", 0.4635, 0.5725, 0.7429], ["Ti", 0.7532, 0.3258, 0.5604], ["O", 0.6331, 0.6622, 0.8551], ["Ti", 0.6516, 0.5582, 0.5291], ["O", 0.1652, 0.6416, 0.8914], ["O", 0.9136, 0.904, 0.5628], ["Ti", 0.1108, 0.0927, 0.5351], ["O", 0.7391, 0.5104, 0.5811], ["O", 0.6524, 0.171, 0.8925], ["O", 0.1303, 0.1701, 0.9703], ["Ti", 0.2328, 0.1838, 0.9237], ["Ti", 0.4157, 0.8892, 0.8285], ["O", 0.3349, 0.0598, 0.9402], ["Ti", 0.1974, 0.4769, 0.8945], ["O", 0.3863, 0.4137, 0.4732]]}, "definitions": "The barrier for holes is the channel's valence edge less the insulator's, and that for electrons is the insulator's conduction edge less the channel's. By our own rule, the glass's valence edge passes over one filled level for every 20 anions, which in oxides usually puts it 0.2 to 0.7 eV under the highest, and with nitrogen can put it further. Its conduction edge passes over up to as many empty levels that are spread over fewer than ten atoms.", "run_times": ["r²SCAN and HSE06 on the channel's crystal in our DFT code (8 atoms): 85 s on 16 vCPUs (Intel Xeon).", "melt, quench and vibrations of the glass with PET-MAD, 6 runs (105 atoms): 2,280 to 2,873 s each on 4 vCPUs (AMD EPYC).", "r²SCAN relaxation of the glass in our DFT code, 6 runs (105 atoms): 161 to 489 s each on 16 vCPUs (AMD EPYC).", "levels of the glass in our DFT code, once with HSE06 and twice with dielectric-dependent PBE0, 6 runs (105 atoms): 326 to 529 s each on 16 vCPUs (AMD EPYC, Intel Xeon).", "melt and quench of the insulator on the channel with PET-MAD, 10 runs (233 atoms): 961 to 1,650 s each on 16 vCPUs (AMD EPYC).", "r²SCAN relaxation of the stack in our DFT code, 10 runs (233 atoms): 138 to 471 s each on 16 vCPUs (AMD EPYC, Intel Xeon)."]}